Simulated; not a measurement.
{"formula": "BaMg2CrH8", "space_group": "P-3m1", "property": "magnetic ground state among collinear orders", "method": {"name": "r²SCAN", "program": "dft", "known_error": "On insulators without a U in our tests, it told rightly whether a magnet has a net moment or is an antiferromagnet in 124 of 135, missed measured ordered moments by 0.4 μB on average, and gave an order to 9 of 22 that really have none. Its competing phases and elements may have used any of our builds. Put on one zero, their energies agreed within 0.13 meV per atom in nine of ten, but about one magnetic run in fifty ended in another state."}, "notes": ["The moments are spins alone, and a site's is that within a sphere whose radius is about 0.4 of its atom's shortest bond.", "r²SCAN puts the magnetic metals Cr, Fe and Co too low in energy beside many of their compounds, so this crystal's energy above the hull may be too high."], "caution": "Some of these results are doubtful; see the notes after them.", "values": {"magnetic_order": "ferromagnetic", "kind_of_order_is_decided_in_this_method": false, "net_moment_μB_per_formula_unit": 2.0, "magnetisation_T": 0.18, "site_moments_μB": {"Cr": 1.35}, "list_of_orders_from_another_structure_or_filling": [{"order": "spins opposed in none of the Cr–Cr pairs at 4.70 Å and all at 6.91 Å", "energy_meV_per_magnetic_atom": -3.3}, {"order": "parallel spins", "energy_meV_per_magnetic_atom": 0}, {"order": "spins opposed in 1/3 of the Cr–Cr pairs at 4.70 Å and all at 6.91 Å", "energy_meV_per_magnetic_atom": 10.1}, {"order": "spins opposed in 2/3 of the Cr–Cr pairs at 4.70 Å and all at 6.91 Å", "energy_meV_per_magnetic_atom": 45}]}, "structure": {"cell": {"a": 4.713, "c": 6.889}, "sites": [["Ba", "1a", 0, 0, 0], ["Mg", "2d", "1/3", "2/3", 0.3853], ["Cr", "1b", 0, 0, 0.5], ["H", "2d", "1/3", "2/3", 0.1082], ["H", "6i", 0.1691, 0.8309, 0.639]], "relaxed_in": "r²SCAN", "starting_structure": "a calculated one, made by putting other elements into a structure from the Materials Project or the Crystallography Open Database and relaxing it with the learned potential PET-OMat"}, "ground_state": {"method": "r²SCAN", "program": "dft", "energy_above_hull_meV_per_atom": 30}, "notes_on_the_results": {"notes": ["By their coarse meshes of k-points, the list's energies can be several meV off.", "The runs in the list of orders had another structure, spin state or filling of the orbitals than the ground state, so their energies don't measure the coupling of its spins.", "The magnetic order is undecided, since an order that lay near or below parallel spins in rougher runs has no final run on this structure. The values are for the lowest that has one.", "This is the lowest state found from ten collinear starts. The list's distances and energies, per Cr, are from rougher runs with fewer k-points, on the structure to which parallel spins first relaxed. With the two compared states relaxed and with the full k-points, the best other state (spins opposed in 1/3 of the pairs at 4.70 Å and all at 6.91 Å) lies 8.0 meV per Cr higher. The gap depends on the magnetic order: on the k-points of the final runs in r²SCAN, an order with opposed spins at +8.0 meV per Cr has a gap of about 0.5 eV, where the given order has none. The list leaves out further states, from +51 up.", "Parallel spins gain 24 meV per Cr by a distortion that changes the crystal's symmetry, to which an opposed order led.", "A distortion to a lower symmetry strains the crystal by up to 2.0% and shifts atoms by up to 0.07 Å, which is averaged out in the structure that is given.", "Another order, which lay 3.3 meV per Cr below parallel spins in the rougher runs, has no final run on this state's structure. So their lead may be smaller.", "Calculated moments can open a gap as narrow as this crystal's in one that is really a metal, as r²SCAN's do in TaSe₂, though a real gap may also be wider."]}}